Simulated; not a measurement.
{"formula": "InHfRuO6", "space_group": "P4_2nm", "property": "band gap", "method": {"name": "HSE06, without phonons or spin–orbit coupling", "program": "dft", "known_error": "In our one test on a magnet of a 4d or 5d metal HSE06's gap was about 2 eV wider than the measured one, and in 44 magnetic insulators of 3d metals it missed by 0.7 eV on average."}, "notes": ["Whether the gap is direct is judged in the zone of the magnetic cell, which is twice as large as the crystal's primitive cell and folds its bands.", "Spin–orbit coupling, which is left out, may change this gap.", "The remaining notes are on the crystal's structure and ground state.", "The magnetic orders were compared without spin–orbit coupling, which is strong on Ru, and can change which is lowest.", "r²SCAN can choose the wrong magnetic order, or give one to a crystal that really has none."], "values": {"band_gap_eV": 2.11, "gap_type": "indirect", "least_direct_gap_eV": 2.19, "band_gap_with_spin_orbit_eV": null}, "structure": {"cell": {"a": 4.781, "c": 9.498}, "sites": [["In", "2a", 0, 0, 0], ["Hf", "2a", 0, 0, 0.3314], ["Ru", "2a", 0, 0, 0.6657], ["O", "4c", 0.1851, 0.1851, 0.5073], ["O", "4c", 0.1933, 0.1933, 0.8178], ["O", "4c", 0.2111, 0.2111, 0.1726]], "relaxed_in": "r²SCAN", "starting_structure": "a calculated one from the Alexandria database"}, "ground_state": {"method": "r²SCAN", "program": "dft", "energy_above_hull_meV_per_atom": 42, "band_gap_eV": 0.83, "band_gap_with_spin_orbit_eV": 0.82, "magnetic_order": "antiferromagnetic"}, "notes_on_the_results": {"notes": ["HSE06 with spin–orbit coupling isn't set up here for magnets. The change that the coupling makes in r²SCAN would leave a gap of 2.10 eV, but what it does to this partly filled shell there needn't hold in HSE06."]}, "run_times": {"this_property": ["HSE06 single point with band energies (36 atoms, 3×3×3 k-mesh, bands at 5 k-points, spin-polarised): 96 s on 32 vCPUs (AMD EPYC)."]}}